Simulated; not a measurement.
{"formula": "La2Cu4Ge3As", "space_group": "P4mm", "property": "Bader charges", "method": {"name": "r²SCAN, with Bader's analysis of the density", "program": "our DFT code", "known_error": "In our tests on over 100 crystals, our DFT code's and VASP's mean charges of an element differed by 0.01 e in the median, and by about 0.3 e at most, in perchlorates, where our DFT code's match a calculation with all the electrons."}, "notes": ["Sites are numbered by element in the order of the structure's list, and are given only where an element's atoms differ by 0.05 e or more.", "A Bader charge is not an oxidation state: in a salt it's usually smaller, and in an alloy it also counts how the atoms share the space.", "Our own script averages the atoms' charges, and gives any maximum of the density on a bond between two like atoms of a non-metal or metalloid to those atoms.", "Electrons between the atoms, as in an electride, count as an atom's unless the density has a maximum there."], "structure": {"cell": {"a": 4.221, "c": 10.177}, "sites": [["La", "1a", 0, 0, 0], ["La", "1b", 0.5, 0.5, 0.4987], ["Cu", "2c", 0.5, 0, 0.2481], ["Cu", "2c", 0.5, 0, 0.7444], ["Ge", "1a", 0, 0, 0.3722], ["Ge", "1a", 0, 0, 0.6214], ["Ge", "1b", 0.5, 0.5, 0.1295], ["As", "1b", 0.5, 0.5, 0.8771]], "relaxed_in": "r²SCAN", "starting_structure": "a calculated one, made by putting other elements into a structure from the Materials Project or the Crystallography Open Database and relaxing it with the learned potential PET-OMat"}, "values": {"mean_charges_e": {"La": 1.54, "Cu": -0.11, "Ge": -0.57, "As": -0.94}, "charges_of_unlike_sites_e": {"Cu1": -0.17, "Cu2": -0.04, "Ge1": -0.59, "Ge2": -0.63, "Ge3": -0.49}, "mean_basin_volumes_Å3": {"La": 21.5, "Cu": 14.3, "Ge": 19.6, "As": 22.1}}, "ground_state": {"method": "r²SCAN", "program": "our DFT code", "energy_above_hull_meV_per_atom": 32, "magnetic_order": "none"}, "run_times": {"this_property": ["Our DFT code, r²SCAN single point with Bader charges (10 atoms, 486 k-points): 54 s on 4 vCPUs (AMD EPYC)."]}}